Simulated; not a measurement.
{"material": "amorphous SiO₂/largely crystalline HfO₂ with an oxide layer of 75% P and 25% Ta", "family": "dipole layers between amorphous silica and largely crystalline hafnia", "design": {"dopant": "Ta", "codopant": "P", "share": 75}, "added_cations_1e14_per_cm2": {"P": 5.44, "Ta": 1.81}, "method": "Learned potentials made this structure. NEP89 quenched the two films, and PET-MAD relaxed them, and then, with every mass set to 25 u, melted the middle of the stack at 5000 K, held it at 3200 K for 4.5 ps, cooled it to 1400 K in 9 ps and then to 100 K, and relaxed it. r²SCAN at 500 eV (PAW, Γ point, dipole correction) then relaxed it for up to 12 steps, towards 0.12 eV/Å. Atoms tagged 0 stayed where the potentials put them, and those tagged 2 moved as one body. The undoped stacks' and crystalline oxides' values were calculated beforehand in the DFT code, with the same PAW files. A threshold shift is the vacuum step of a blank, which is the same stack with a layer of HfO₂, less this stack's. In trials with P alone, no chain of bonds joined the silica to the hafnia in 3 of 16 cells. The shift of such a cell is that of two separate faces with the oxide between them, and not of a bonded gate stack.", "check_against_measurements": "This method missed its check: for six elements, differences between mean shifts were 0.32 V off, where 0.25 was allowed and predicting no change gives 0.44. That supports a large change's direction, and not its size. The other quantities are unchecked.", "limits": "There is no silicon channel, gate metal or fixed charge, and the layer was put at the interface by hand. The potentials have no explicit long-range electrostatics. PET-MAD's energies favour large dipoles more than r²SCAN's do, so it probably exaggerates differences between layers. The slab's free faces can set its gap. The melt's height is fixed by an assumed volume for each oxide, which the added thickness mostly repeats.", "note": "This is one small glass. Its step scatters from glass to glass by 0.6 to 1.2 V, depending on the layer, so only the mean of many is a prediction. A state's shares are as the DFT code divides it among the atoms, and another division would give other shares.", "zero_of_the_shifts": "The blank only adds HfO₂ to HfO₂, which should shift nothing, yet its vacuum step lies 0.26 ± 0.05 V from that of the stack with no layer, for an unknown cause. So the zero of these shifts is unsure by about that much, and those from the blank were mostly more negative than the measured ones.", "r2SCAN": {"vacuum_step_hafnia_less_silica_eV": -1.386, "slab_gap_eV": 3.925, "highest_filled_state_shares": {"O": 0.95, "Si": 0.04, "Hf": 0.0, "P": 0.0, "Ta": 0.0}, "lowest_empty_state_shares": {"O": 0.36, "Si": 0.0, "Hf": 0.14, "P": 0.0, "Ta": 0.5}, "threshold_shift_V": -0.542, "largest_force_left_eV_per_angstrom": 0.932, "dopants": {"P": {"effective_coordination_number": 3.9, "oxygen_bond_angstrom": 1.534, "share_of_its_oxygens_on_Si": 0.39, "share_of_its_oxygens_on_Hf": 0.43}, "Ta": {"effective_coordination_number": 5.82, "oxygen_bond_angstrom": 2.0, "share_of_its_oxygens_on_Si": 0.0, "share_of_its_oxygens_on_Hf": 0.83}}, "Si_O_Si_bridges": 44, "oxygens_on_one_Si": 9, "O_O_bonds": 0}, "structure_from_the_learned_potentials": {"cell_angstrom": [10.5, 10.5, 30.0], "elements": "O O O O Si O O Si Si Si O O Si O O O O Si Si O O O O O Si Si O Si O O O O O Si Si Si O Si Si Si Si O O O O O O Si O O O O O O O O O O Si Si Si O O Si O O Si O O O Si O O O O O Hf O O Hf O O O O Hf O O O O O O O Hf O Hf O Hf O O Hf O O Hf Hf Hf Hf O Hf Hf O O Hf O O Hf O O O O O O Hf Hf O Hf O O O O O Hf Hf Hf O O Hf O Hf O O Hf O O O P O O P O O O O O P Ta O O Ta O O O O O O P O P O O O P O", "tags": "1011010000011000100100010110010101111111100011011001010111101110100100012111122221221221111122111222111211122112121221212111211212122222122112221111111111111111111111111111", "positions_angstrom": [[3.302, 7.515, 8.921], [8.428, 9.501, 7.368], [0.909, 2.233, 9.701], [6.151, 5.289, 13.666], [6.46, 1.243, 5.892], [7.355, 6.866, 11.894], [7.334, 5.438, 5.609], [0.918, 10.482, 6.406], [5.293, 10.36, 8.137], [8.407, 6.592, 6.067], [3.147, 2.494, 5.975], [8.747, 5.183, 13.487], [6.567, 8.05, 11.076], [2.041, 4.934, 5.945], [6.105, 4.55, 7.859], [6.341, 0.931, 7.484], [5.349, 10.498, 9.722], [0.314, 2.493, 8.219], [7.405, 8.448, 8.064], [2.045, 10.181, 10.256], [0.814, 1.424, 7.129], [8.409, 8.034, 5.237], [5.873, 8.886, 7.675], [4.799, 5.369, 9.924], [0.693, 5.272, 6.813], [5.555, 0.226, 11.305], [4.797, 3.577, 12.434], [3.574, 0.929, 6.02], [9.287, 2.164, 8.612], [5.325, 2.933, 9.882], [3.861, 0.274, 7.496], [4.045, 0.447, 11.869], [2.281, 0.068, 5.508], [0.833, 9.566, 9.289], [2.338, 9.63, 14.535], [10.263, 4.895, 13.939], [4.676, 7.97, 17.397], [1.785, 6.958, 9.284], [9.915, 1.508, 10.039], [7.391, 5.411, 12.606], [2.456, 0.183, 11.752], [7.872, 6.982, 7.559], [10.147, 10.115, 5.458], [5.003, 0.852, 5.222], [6.43, 9.476, 11.872], [0.683, 8.039, 9.763], [0.218, 3.897, 7.478], [5.956, 3.087, 11.383], [1.609, 1.487, 12.278], [9.927, 5.966, 6.042], [1.153, 6.205, 8.041], [4.994, 7.67, 10.917], [7.592, 0.254, 5.232], [2.182, 9.581, 12.942], [3.555, 4.084, 7.986], [6.393, 1.566, 11.698], [2.049, 8.097, 15.032], [7.176, 4.166, 11.556], [0.225, 2.191, 12.739], [6.264, 4.364, 6.227], [3.926, 6.679, 10.234], [10.027, 10.412, 9.783], [2.375, 6.183, 10.614], [4.898, 4.13, 8.899], [9.594, 1.887, 11.579], [6.743, 2.852, 5.777], [3.355, 4.049, 6.36], [0.386, 3.82, 12.898], [0.94, 9.397, 7.61], [4.732, 4.597, 5.672], [8.635, 9.6, 5.759], [7.387, 8.33, 9.698], [4.508, 9.531, 22.963], [8.88, 9.686, 19.333], [9.152, 6.228, 19.258], [5.985, 4.038, 21.094], [9.667, 4.162, 19.262], [7.277, 0.785, 24.722], [1.979, 9.53, 22.756], [0.737, 2.532, 24.345], [7.277, 7.788, 24.734], [6.478, 3.839, 16.344], [7.276, 4.28, 24.729], [4.834, 4.286, 24.771], [4.488, 3.157, 16.328], [4.833, 7.78, 24.774], [4.512, 2.534, 22.958], [5.268, 6.12, 20.205], [8.332, 0.814, 21.184], [8.464, 4.273, 21.005], [7.139, 4.785, 18.645], [6.075, 10.005, 16.056], [5.982, 2.532, 24.351], [9.755, 9.531, 22.965], [4.58, 4.218, 19.758], [2.895, 6.042, 19.113], [7.173, 2.464, 20.604], [4.835, 0.784, 24.774], [7.228, 6.04, 22.773], [5.98, 9.531, 24.354], [6.634, 6.404, 16.78], [3.115, 7.801, 21.105], [10.069, 0.849, 18.798], [0.732, 6.032, 24.347], [1.795, 2.521, 20.587], [1.822, 9.549, 20.475], [0.665, 0.745, 20.617], [3.394, 7.782, 23.242], [5.976, 6.033, 24.354], [0.619, 4.399, 20.645], [0.161, 4.194, 15.394], [8.641, 7.784, 23.256], [1.971, 5.831, 15.978], [7.226, 9.533, 22.769], [7.305, 6.038, 20.542], [4.511, 6.034, 22.954], [10.089, 4.286, 24.776], [8.603, 2.398, 19.09], [2.03, 7.785, 24.72], [5.707, 2.455, 19.091], [9.757, 6.036, 22.961], [1.725, 6.106, 20.71], [7.307, 9.628, 20.593], [3.178, 0.817, 21.053], [3.397, 4.283, 23.239], [5.112, 1.648, 15.009], [0.788, 9.64, 18.595], [1.984, 2.534, 22.756], [3.098, 4.264, 21.136], [2.03, 4.279, 24.714], [4.221, 7.547, 19.287], [3.399, 0.782, 23.24], [8.645, 4.284, 23.254], [10.09, 0.784, 24.774], [9.759, 2.536, 22.962], [0.735, 9.53, 24.346], [0.66, 7.762, 20.286], [8.647, 0.783, 23.251], [2.03, 0.78, 24.71], [6.473, 7.944, 19.367], [9.848, 8.049, 18.534], [1.981, 6.038, 22.761], [10.088, 7.78, 24.778], [7.232, 2.538, 22.767], [1.06, 7.035, 15.49], [9.652, 9.749, 14.792], [3.838, 9.973, 15.064], [10.329, 0.456, 15.268], [1.429, 0.233, 15.285], [4.163, 4.246, 14.721], [3.33, 2.47, 19.234], [4.269, 1.034, 17.128], [0.45, 4.855, 17.714], [1.245, 4.49, 16.502], [4.564, 0.845, 19.476], [5.795, 0.712, 20.918], [10.219, 1.666, 14.209], [6.463, 8.632, 17.501], [6.148, 10.214, 18.692], [2.355, 3.479, 16.588], [8.283, 8.349, 17.266], [0.359, 6.44, 14.218], [0.2, 7.468, 16.621], [0.596, 2.593, 18.931], [6.384, 5.036, 17.321], [4.819, 4.783, 17.695], [4.855, 0.38, 15.826], [3.556, 9.598, 19.305], [8.138, 7.803, 21.206], [10.019, 1.002, 16.67], [4.657, 4.836, 13.387], [3.823, 5.907, 12.84]]}, "structure_after_r2SCAN": {"cell_angstrom": [10.5, 10.5, 30.0], "elements": "O O O O Si O O Si Si Si O O Si O O O O Si Si O O O O O Si Si O Si O O O O O Si Si Si O Si Si Si Si O O O O O O Si O O O O O O O O O O Si Si Si O O Si O O Si O O O Si O O O O O Hf O O Hf O O O O Hf O O O O O O O Hf O Hf O Hf O O Hf O O Hf Hf Hf Hf O Hf Hf O O Hf O O Hf O O O O O O Hf Hf O Hf O O O O O Hf Hf Hf O O Hf O Hf O O Hf O O O P O O P O O O O O P Ta O O Ta O O O O O O P O P O O O P O", "tags": "1011010000011000100100010110010101111111100011011001010111101110100100012111122221221221111122111222111211122112121221212111211212122222122112221111111111111111111111111111", "positions_angstrom": [[3.302, 7.359, 9.276], [8.428, 9.501, 7.368], [0.892, 2.182, 9.696], [5.946, 5.252, 13.39], [6.46, 1.243, 5.892], [7.405, 6.776, 11.786], [7.334, 5.438, 5.609], [0.918, 10.482, 6.406], [5.293, 10.36, 8.137], [8.407, 6.592, 6.067], [3.147, 2.494, 5.975], [8.565, 4.999, 13.407], [6.524, 7.97, 11.056], [2.041, 4.934, 5.945], [6.105, 4.55, 7.859], [6.341, 0.931, 7.484], [5.32, 10.437, 9.72], [0.314, 2.493, 8.219], [7.405, 8.448, 8.064], [2.061, 10.188, 10.111], [0.814, 1.424, 7.129], [8.409, 8.034, 5.237], [5.873, 8.886, 7.675], [4.743, 5.213, 10.049], [0.693, 5.272, 6.813], [5.521, 0.116, 11.3], [4.713, 3.432, 12.194], [3.574, 0.929, 6.02], [9.287, 2.164, 8.612], [5.361, 2.808, 9.709], [3.861, 0.274, 7.496], [4.004, 0.326, 11.857], [2.281, 0.068, 5.508], [0.825, 9.493, 9.259], [2.145, 9.479, 14.272], [10.112, 4.763, 13.715], [4.4, 7.803, 16.868], [1.765, 6.834, 9.377], [9.896, 1.428, 9.977], [7.295, 5.313, 12.439], [2.419, 0.124, 11.621], [7.872, 6.982, 7.559], [10.147, 10.115, 5.458], [5.003, 0.852, 5.222], [6.406, 9.39, 11.878], [0.689, 7.989, 9.786], [0.218, 3.897, 7.478], [5.947, 2.948, 11.21], [1.591, 1.424, 12.195], [9.927, 5.966, 6.042], [1.153, 6.205, 8.041], [4.985, 7.514, 11.052], [7.592, 0.254, 5.232], [1.975, 9.454, 12.686], [3.555, 4.084, 7.986], [6.366, 1.465, 11.646], [1.941, 7.926, 14.74], [7.128, 4.054, 11.412], [0.172, 2.08, 12.609], [6.264, 4.364, 6.227], [3.801, 6.408, 10.656], [10.014, 10.34, 9.737], [2.143, 5.897, 10.661], [4.898, 4.13, 8.899], [9.514, 1.763, 11.504], [6.743, 2.852, 5.777], [3.355, 4.049, 6.36], [0.297, 3.713, 12.717], [0.94, 9.397, 7.61], [4.732, 4.597, 5.672], [8.635, 9.6, 5.759], [7.352, 8.314, 9.692], [4.173, 9.329, 22.432], [8.512, 9.426, 18.821], [8.855, 6.022, 18.761], [5.647, 3.844, 20.577], [9.357, 3.978, 18.797], [6.942, 0.582, 24.191], [1.644, 9.327, 22.225], [0.402, 2.329, 23.814], [6.941, 7.585, 24.203], [6.219, 3.687, 15.86], [6.941, 4.078, 24.197], [4.498, 4.083, 24.24], [4.249, 2.988, 15.914], [4.498, 7.577, 24.242], [4.177, 2.331, 22.426], [4.972, 5.943, 19.711], [8.054, 0.618, 20.587], [8.134, 4.073, 20.495], [6.858, 4.629, 18.144], [5.916, 9.893, 15.612], [5.646, 2.33, 23.82], [9.42, 9.328, 22.434], [4.254, 4.054, 19.246], [2.653, 5.828, 18.609], [6.827, 2.287, 20.066], [4.5, 0.582, 24.242], [6.893, 5.838, 22.242], [5.645, 9.329, 23.823], [6.355, 6.248, 16.27], [2.812, 7.605, 20.563], [9.657, 0.645, 18.497], [0.396, 5.83, 23.816], [1.475, 2.33, 20.08], [1.515, 9.34, 19.963], [0.358, 0.544, 20.192], [3.058, 7.579, 22.711], [5.641, 5.83, 23.823], [0.289, 4.19, 20.207], [-0.073, 4.124, 15.209], [8.306, 7.581, 22.725], [1.83, 5.684, 15.674], [6.891, 9.331, 22.238], [6.991, 5.849, 20.037], [4.175, 5.831, 22.423], [9.754, 4.083, 24.244], [8.248, 2.253, 18.566], [1.695, 7.583, 24.189], [5.379, 2.294, 18.528], [9.422, 5.833, 22.43], [1.421, 5.878, 20.18], [6.954, 9.429, 20.069], [2.871, 0.617, 20.519], [3.061, 4.081, 22.708], [4.901, 1.515, 14.579], [0.447, 9.455, 18.185], [1.648, 2.332, 22.225], [2.772, 4.072, 20.613], [1.695, 4.076, 24.182], [3.933, 7.363, 18.756], [3.063, 0.58, 22.708], [8.309, 4.082, 22.723], [9.755, 0.581, 24.243], [9.424, 2.333, 22.43], [0.4, 9.327, 23.815], [0.355, 7.535, 19.795], [8.312, 0.581, 22.72], [1.695, 0.577, 24.179], [6.171, 7.739, 18.837], [9.539, 7.844, 18.055], [1.645, 5.836, 22.23], [9.752, 7.578, 24.247], [6.897, 2.335, 22.236], [0.931, 6.876, 15.151], [9.611, 9.584, 14.344], [3.684, 9.803, 14.668], [10.182, 0.261, 14.998], [1.284, 0.039, 15.132], [3.886, 4.23, 14.349], [3.007, 2.287, 18.721], [4.042, 0.863, 16.681], [0.393, 4.749, 17.497], [1.091, 4.373, 16.232], [4.241, 0.664, 18.954], [5.479, 0.558, 20.398], [10.156, 1.564, 14.069], [6.206, 8.416, 16.983], [5.843, 10.002, 18.219], [2.154, 3.31, 16.207], [8.02, 8.109, 16.73], [0.274, 6.284, 13.868], [0.018, 7.292, 16.239], [0.242, 2.38, 18.475], [6.11, 4.887, 16.828], [4.55, 4.657, 17.194], [4.678, 0.239, 15.392], [3.24, 9.412, 18.767], [7.81, 7.609, 20.681], [9.696, 0.702, 16.369], [4.52, 4.712, 13.053], [3.72, 5.767, 12.349]]}, "run_times": ["melt and quench of 2 cells with the learned potential PET-MAD, 64 runs (172 atoms): 2,113 to 5,304 s each on 4 vCPUs (AMD EPYC, Intel Xeon).", "r²SCAN relaxation, 128 runs (172 atoms): 117 to 1,075 s each on 16 vCPUs (AMD EPYC, Intel Xeon).", "HSE06 single point, 4 runs (172 atoms): 440 to 732 s each on 16 vCPUs (AMD EPYC, Intel Xeon)."]}